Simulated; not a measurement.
{"formula": "FeBO3", "space_group": "R-3c", "property": "the optical frequencies, with the atoms that move in each", "method": {"name": "lattice dynamics at Γ, starting from the crystal as relaxed in HSE06", "program": "our DFT code", "run_in": "HSE06", "as_run": ["Our DFT code calculated the vibrations at Γ by perturbation theory in HSE06, for the relaxed crystal, in its magnetic order. The force constants come from a coarser k-mesh than usual, on which soft polar vibrations come out too soft."], "in_general": "The harmonic frequencies at the zone centre of the primitive cell are calculated in the ground state's own method and magnetic order, for a metal or an insulator. They leave out the longitudinal shift, anharmonicity and the rest of the zone, so they can't show that a crystal is stable. Against 15 or more crystals' measurements, r²SCAN's and HSE06's highest frequency was typically 2 or 3% off, more if soft. Our DFT code gives the force constants, or VASP the forces on displaced atoms, from which our own scripts take them. The scripts impose the crystal's symmetry and the acoustic sum rule, and find the modes."}, "notes": ["Our DFT code calculated the vibrations at Γ by perturbation theory in HSE06, for the relaxed crystal, in its magnetic order. The force constants come from a coarser k-mesh than usual, on which soft polar vibrations come out too soft."], "structure": {"cell": {"a": 4.619, "c": 14.533}, "sites": [["Fe", "6b", 0, 0, 0], ["B", "6a", 0, 0, 0.25], ["O", "18e", 0.2975, 0, 0.25]], "relaxed_in": "HSE06", "starting_structure": "a measured one from the Crystallography Open Database"}, "values": {"lowest_optical_vibration_at_Γ_in_cm⁻¹": 220, "highest_vibration_at_Γ_without_the_longitudinal_shift_in_cm⁻¹": 1248}, "notes_on_the_results": {"notes": ["Optical vibrations at Γ in cm⁻¹, each with the element that has the largest share of its kinetic energy: 220 (×2, 77% Fe), 227 (47% Fe), 268 (×2, 58% O), 270 (×2, 86% O), 329 (100% Fe), 334 (×2, 63% O), 365 (79% O), 385 (×2, 98% O), 393 (89% O), 504 (76% O), 640 (×2, 92% O), 656 (×2, 91% O), 698 (77% B), 746 (55% B), 942 (100% O), 947 (100% O), 1229 (×2, 75% B), 1248 (×2, 76% B). In a polar crystal these are the transverse frequencies.", "Each element's frequency in cm⁻¹, if one of its atoms moved in every primitive cell, all in step, with the other atoms held, as a root mean square over sites and directions: Fe 245, B 965 and O 592. The root mean square of all the frequencies at Γ, with the three acoustic ones as zero, is 639 cm⁻¹."]}, "run_times": {"this_calculation": ["Our DFT code, HSE06 DFPT Γ-point phonons with their ground state (10 atoms, 4×4×4 k-mesh, spin-polarised): 5.9 min on 16 vCPUs (AMD EPYC)."]}}